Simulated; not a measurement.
{"formula": "BaLa2GeN4", "space_group": "Cmcm", "property": "phonon spectrum", "method": {"name": "harmonic phonons by finite displacements in r²SCAN", "program": "Our DFT code for the forces and phonopy 4.13 for the interpolation, with our own scripts for the force constants and sums", "known_error": "In our tests of r²SCAN, 11 of 136 crystals with a measured structure had an imaginary mode, and in 7 crystals whose lowest mode was at 20i to 73i cm⁻¹, VASP's lay within 9 cm⁻¹ of it."}, "notes": ["The force constants are from frozen waves at 6 distinct wavevectors, on a superlattice that is at least 7 Å across.", "The LO–TO splitting is from Born charges and ε∞ found by perturbation theory in our DFT code with r²SCAN.", "The optical frequencies at Γ are without the shift of the longitudinal modes.", "The zone's boundary is listed only where a wave doubles the cell.", "The dispersion's lines are in the reciprocal axes of the conventional cell, and run from Γ up to the wave that doubles the primitive cell. A point with * is interpolated, which is least sure for the lowest branches, and can make a real mode imaginary. At ζ = 0 the longitudinal modes have their shift for that direction. On a superlattice under 10 Å across, a low mode with * can be off by half or more, as one was in our test of HfVGe.", "A negative frequency is an imaginary one.", "Wavevectors q are in the reciprocal axes of the conventional cell. After ≡ comes the shortest equivalent one."], "caution": "Some of these results are doubtful; see the notes after them.", "values": {"has_imaginary_modes": true, "most_imaginary_frequency_cm-1": -51, "most_imaginary_at": "Γ", "highest_frequency_cm-1": 759, "optical_frequencies_at_gamma_cm-1": [-51, 42, 44, 62, 68, 70, 71, 72, 75, 84, 90, 98, 112, 120, 123, 141, 142, 160, 160, 165, 180, 194, 214, 217, 225, 226, 245, 256, 264, 272, 295, 326, 330, 350, 372, 382, 387, 395, 457, 473, 480, 674, 724, 726, 744], "highest_longitudinal_frequency_at_gamma_cm-1": 759, "frequencies_at_zone_boundary_cm-1": {"q = (1, 0, 0) ≡ (0, 1, 0)": [-37, -19, 12, 56, 62, 67, 77, 78, 80, 80, 86, 88, 89, 89, 90, 120, 129, 130, 159, 160, 160, 164, 172, 175, 194, 203, 220, 227, 230, 243, 256, 270, 272, 297, 311, 320, 330, 349, 368, 443, 450, 478, 495, 524, 679, 708, 721, 747], "q = (1/2, 1/2, 0)": [-31, 55, 65, 66, 82, 85, 94, 102, 104, 111, 117, 122, 131, 134, 140, 147, 161, 170, 174, 174, 181, 188, 190, 203, 203, 223, 228, 255, 259, 267, 284, 287, 296, 297, 308, 314, 348, 359, 361, 387, 434, 445, 477, 480, 672, 678, 696, 699], "q = (1, 0, 1/2) ≡ (0, 1, 1/2)": [-11, -11, 16, 16, 65, 65, 77, 77, 81, 81, 88, 88, 89, 89, 113, 113, 135, 135, 151, 151, 159, 159, 171, 171, 197, 197, 230, 230, 240, 240, 255, 255, 286, 286, 326, 326, 328, 328, 400, 400, 466, 466, 512, 512, 698, 698, 734, 734], "q = (0, 0, 1/2)": [31, 31, 35, 35, 50, 50, 61, 61, 72, 72, 73, 73, 87, 87, 94, 94, 125, 125, 145, 145, 150, 150, 180, 180, 196, 196, 236, 236, 239, 239, 282, 282, 287, 287, 328, 328, 367, 367, 386, 386, 432, 432, 495, 495, 725, 725, 742, 742], "q = (1/2, 1/2, 1/2)": [37, 37, 62, 62, 82, 82, 100, 100, 111, 111, 117, 117, 136, 136, 143, 143, 162, 162, 177, 177, 181, 181, 196, 196, 207, 207, 248, 248, 260, 260, 287, 287, 293, 293, 313, 313, 360, 360, 364, 364, 442, 442, 480, 480, 674, 674, 698, 698]}, "dispersion_cm-1": {"(ζ, 0, 0)": {"ζ = 0": [-51, 0, 0, 0, 44, 62, 68, 70, 70, 71, 75, 84, 89, 90, 98, 112, 120, 123, 141, 160, 160, 165, 180, 193, 214, 217, 225, 226, 230, 245, 264, 272, 295, 326, 329, 350, 372, 382, 387, 395, 457, 473, 480, 493, 674, 724, 726, 744], "ζ = 1/2*": [-31, 55, 66, 67, 77, 88, 91, 99, 108, 111, 113, 122, 136, 141, 142, 143, 157, 163, 174, 176, 183, 184, 191, 199, 208, 231, 239, 248, 259, 275, 280, 282, 285, 300, 310, 314, 348, 360, 362, 384, 434, 442, 477, 485, 669, 681, 693, 701], "ζ = 1": [-37, -19, 12, 56, 62, 67, 77, 78, 80, 80, 86, 88, 89, 89, 90, 120, 129, 130, 159, 160, 160, 164, 172, 175, 194, 203, 220, 227, 230, 243, 256, 270, 272, 297, 311, 320, 330, 349, 368, 443, 450, 478, 495, 524, 679, 708, 721, 747]}, "(0, ζ, 0)": {"ζ = 0": [-51, 0, 0, 0, 42, 44, 62, 68, 70, 71, 72, 75, 84, 90, 98, 115, 120, 123, 142, 160, 160, 165, 180, 193, 197, 214, 225, 226, 228, 245, 256, 264, 272, 295, 326, 330, 372, 382, 385, 395, 457, 463, 480, 527, 674, 724, 726, 759], "ζ = 1/2*": [-40, -7, 25, 35, 51, 66, 70, 74, 75, 75, 77, 86, 87, 88, 95, 96, 120, 141, 148, 161, 162, 169, 175, 191, 199, 207, 220, 226, 227, 247, 256, 261, 273, 295, 324, 329, 336, 364, 370, 435, 447, 472, 490, 526, 677, 717, 722, 753], "ζ = 1": [-37, -19, 12, 56, 62, 67, 77, 78, 80, 80, 86, 88, 89, 89, 90, 120, 129, 130, 159, 160, 160, 164, 172, 175, 194, 203, 220, 227, 230, 243, 256, 270, 272, 297, 311, 320, 330, 349, 368, 443, 450, 478, 495, 524, 679, 708, 721, 747]}, "(0, 0, ζ)": {"ζ = 0": [0, 0, 0, 28, 42, 44, 62, 70, 71, 72, 75, 75, 84, 90, 98, 112, 120, 123, 141, 142, 160, 160, 165, 180, 193, 217, 217, 226, 245, 256, 264, 272, 295, 299, 326, 330, 350, 382, 387, 395, 405, 457, 473, 507, 724, 726, 739, 744], "ζ = 1/4*": [17, 20, 31, 40, 42, 44, 58, 63, 69, 71, 72, 81, 84, 91, 97, 102, 121, 126, 141, 144, 152, 157, 175, 180, 191, 208, 223, 230, 246, 250, 268, 278, 293, 295, 327, 329, 355, 381, 385, 387, 416, 447, 482, 504, 724, 726, 740, 743], "ζ = 1/2": [31, 31, 35, 35, 50, 50, 61, 61, 72, 72, 73, 73, 87, 87, 94, 94, 125, 125, 145, 145, 150, 150, 180, 180, 196, 196, 236, 236, 239, 239, 282, 282, 287, 287, 328, 328, 367, 367, 386, 386, 432, 432, 495, 495, 725, 725, 742, 742]}}, "density_of_states": {"bin_width_cm-1": 40, "percent_of_modes": [2, 10, 15, 10, 12, 6, 8, 9, 6, 4, 4, 4, 2, 0, 0, 0, 2, 5, 2], "percent_imaginary": 1.6}, "mean_frequency_cm-1": null, "zero_point_energy_meV_per_atom": null, "vibrational_entropy_J_per_K_mol_atoms": null, "isochoric_heat_capacity_J_per_K_mol_atoms": null}, "structure": {"cell": {"a": 3.611, "b": 12.745, "c": 12.383}, "sites": [["Ba", "4c", 0, 0.0901, 0.25], ["La", "8f", 0, 0.3695, 0.0412], ["Ge", "4c", 0, 0.8145, 0.25], ["N", "4a", 0, 0, 0], ["N", "4c", 0, 0.4022, 0.25], ["N", "8f", 0, 0.2623, 0.6254]], "relaxed_in": "r²SCAN", "starting_structure": "a calculated one from the Alexandria database"}, "ground_state": {"method": "r²SCAN", "program": "our DFT code", "energy_above_hull_meV_per_atom": 51, "magnetic_order": "none"}, "notes_on_the_results": {"notes": ["There are imaginary modes at 4 of the 6 wavevectors that were calculated. The lowest calculated mode is 51i cm⁻¹ at Γ. It has 43% of its kinetic energy on N, 42% on Ba and 13% on La, and moves the atoms mostly along c. N moves furthest. So the crystal would distort at 0 K, unless zero-point motion prevents it. Heat can make such a structure stable, which harmonic phonons can't show.", "The sums over the modes don't count as values, since they need every mode to be real. With every imaginary mode, which is 1.6% of all, taken as a real one of the same size, the sums over the zone give a mean frequency of 252 cm⁻¹, a zero-point energy of 46.9 meV per atom, and at 298 K an entropy of 29.0 and a heat capacity of 21.4 J/(K·mol of atoms). The lowest gap in the spectrum runs from 527 to 669 cm⁻¹.", "The remaining notes are on the crystal's structure and ground state.", "At its size, the gap in r²SCAN is typically 20 to 40% too narrow, by our tests, and can be under half the real one."]}, "run_times": {"this_property": ["Our DFT code, r²SCAN single point (16 atoms, 192 k-points): 46 s on 4 vCPUs (AMD EPYC).", "Our DFT code, r²SCAN single point, 70 runs: from 16 s (16 atoms, 192 k-points) to 76 s (32 atoms, 96 k-points) on 16 vCPUs, summing to 48 min.", "Our DFT code, r²SCAN DFPT permittivity and Born charges with their ground state (16 atoms, 80 k-points, further k-points of its own for the field's response): 45 s on 16 vCPUs (AMD EPYC).", "phonopy, phonon spectrum and thermal properties from given force constants (16 atoms): 4 s on 4 vCPUs (AMD EPYC).", "phonopy, phonon density of states from given force constants (16 atoms): 3 s on 4 vCPUs (AMD EPYC).", "phonopy, phonon dispersion from given force constants (16 atoms): 2 s on 4 vCPUs (AMD EPYC).", "Together these used 13 vCPU-hours."]}}